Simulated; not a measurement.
{"formula": "Bi4In2S9", "space_group": "P-3c1", "property": "spin–orbit splittings at the band edges", "method": {"name": "r²SCAN with spin–orbit coupling", "program": "dft", "known_error": "In our tests on 11 semiconductors with no atom heavier than tellurium, r²SCAN's split-off energies were typically 5% under the measured ones (in Carrier and Wei, arXiv:cond-mat/0403409), while its gaps are usually too narrow, and its spin splittings have had only one test against measurement (Sakano et al., arXiv:1205.3005)."}, "notes": ["The bands, and so the gap, were made self-consistent with spin–orbit coupling, with no atom moved.", "The crystal has an inversion, which with time reversal keeps every level twofold, so no band's spins are split.", "The remaining notes are on the crystal's structure and ground state.", "The ground state's band edges weren't searched for again with spin–orbit coupling, so its gap with that may be too wide. The ground state's two gaps alone don't show whether spin–orbit coupling has inverted the bands.", "Without spin–orbit coupling, the gap in r²SCAN+rVV10 of a compound of Pb, Bi or Po can be far wider than the real one, as it is in PbTe and Bi₂Te₃.", "With spin–orbit coupling a gap in r²SCAN+rVV10 is usually too narrow, unless the bands are inverted, so it needn't be nearer the real one than the gap without."], "caution": "Some of these results are doubtful; see the notes after them.", "values": {"r²SCAN_gap_without_the_coupling_eV": 0.98, "r²SCAN_gap_with_the_coupling_eV": 0.62, "valence_top_at": "Γ", "conduction_bottom_at": "Γ", "valence_spin_splitting_meV": 0, "valence_spin_splitting_coefficient_α_eV_Å": 0, "conduction_spin_splitting_meV": 0, "conduction_spin_splitting_coefficient_α_eV_Å": 0}, "structure": {"cell": {"a": 6.896, "c": 18.559}, "sites": [["Bi", "4d", "1/3", "2/3", 0.02], ["Bi", "4d", "1/3", "2/3", 0.3137], ["In", "4c", 0, 0, 0.1509], ["S", "6f", 0.2833, 0, 0.25], ["S", "12g", 0.0316, 0.348, 0.9142]], "relaxed_in": "r²SCAN+rVV10", "starting_structure": "a calculated one from the Alexandria database"}, "ground_state": {"method": "r²SCAN+rVV10", "program": "dft", "energy_above_hull_meV_per_atom": 69, "magnetic_order": "none"}, "notes_on_the_results": {"notes": ["In so narrow a gap the coupling may have inverted the bands, which this calculation doesn't check.", "Without the coupling, neither edge is a threefold level that lies clear of the other bands, so no split-off energy is given."]}, "run_times": {"this_property": ["r²SCAN single point (30 atoms, 36 k-points): 43 s on 4 vCPUs (Intel Xeon Platinum 8259CL).", "r²SCAN single point (30 atoms, 72 k-points): 13 s on 16 vCPUs (AMD EPYC).", "r²SCAN single point with band energies, 2 runs (30 atoms, 36 k-points): 11 s (bands at 4 k-points) and 26 s (bands at 48 k-points) on 16 vCPUs (AMD EPYC).", "r²SCAN+SOC single point with band energies (30 atoms, 36 k-points, with a search for the band edges over many further k-points): 36 s on 16 vCPUs (AMD EPYC).", "Together these used 26 vCPU-minutes."]}}